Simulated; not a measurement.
{"formula": "Ag2Au", "space_group": "I4/mmm", "property": "orbital make-up of the electronic states", "method": {"name": "r²SCAN, with Löwdin's projections of the states", "program": "our DFT code", "known_error": "In our tests on 61 crystals, our DFT code and VASP agreed within 0.05 eV on a centre and 1 point on a share nine times in ten, but another choice of orbitals often changes a share by 10 to 60% of itself, and typically moves a centre by 0.1 eV, or by 0.3 for an early metal's d and 0.7 for a metal's p."}, "notes": ["Our DFT code projects the states on free atoms' orbitals, made orthogonal by Löwdin's method, and our own script averages over energy, so counts and shares are approximate.", "A shell's centre is the mean energy of the middle 80% of its filled states, over all its element's atoms, and its marks are the means around their 10% and 90% points. Its count includes its share of the bonds, so a formally empty shell has one too.", "Energies are from the Fermi level, and states are counted down to −12 eV. A shell may have gaps between its marks, so its centre is a mean and needn't be a level. Weight in a distant band can pull a mark far out, and the centre too.", "Densities of states are of both spins, and are converged to about 5%, except beside narrow peaks and in dips. Those at the Fermi level are averaged over about 0.1 eV, so beside a steep edge they take in its tail.", "These states are calculated without spin–orbit coupling, which would split Au 5d."], "caution": "Some of these results are doubtful; see the notes after them.", "structure": {"cell": {"a": 2.894, "c": 12.417}, "sites": [["Ag", "4e", 0, 0, 0.3327], ["Au", "2a", 0, 0, 0]], "relaxed_in": "r²SCAN", "starting_structure": "a calculated one from the Alexandria database"}, "values": {"filled_shells": {"Ag 4d": {"electrons_per_atom": 9.9, "centre_eV": -4.72, "lower_mark_eV": -6.2, "upper_mark_eV": -3.2}, "Au 5d": {"electrons_per_atom": 9.8, "centre_eV": -4.36, "lower_mark_eV": -6.3, "upper_mark_eV": -2.8}}, "states_at_the_fermi_level_per_eV_per_atom": 0.26, "mean_states_per_eV_per_atom_in_ranges_from_the_fermi_level": {"−1.5 to 0 eV": 0.24, "−0.3 to 0 eV": 0.23, "0 to 0.3 eV": 0.27, "0 to 1.5 eV": 0.26}, "shares_at_the_fermi_level_percent": {"Au 5d": 11, "Ag 4d": 10, "the rest": 79}, "states_at_the_fermi_level_per_eV_per_atom_of_its_element": {"Ag 4d": 0.039, "Au 5d": 0.084}}, "ground_state": {"method": "r²SCAN", "program": "our DFT code", "energy_above_hull_meV_per_atom": 12, "magnetic_order": "none"}, "notes_on_the_results": {"notes": ["Within 1.5 eV of the Fermi level the density of states, per eV and atom and averaged over about 0.1 eV, is highest (0.28) at +0.05 eV. Within 1.5 eV of the Fermi level it is lowest (0.22) at the lower end of that range.", "The rest of the states lies in shells that aren't named, such as most elements' outer s, or in no orbital, as between the atoms. At the Fermi level it is so large that the named shells are a poor description. Most metals' empty p shells aren't projected on, so their neighbours' counts and shares take in part of that weight.", "The remaining notes are on the crystal's structure and ground state.", "Another structure of this formula, one from Alexandria in space group Immm, lies 11 meV per atom below the crystal."]}, "run_times": {"this_property": ["Our DFT code, r²SCAN single point with density of states (3 atoms, 13×13×13 k-mesh, 23×23×23 k-mesh for the density of states): 43 s on 4 vCPUs (Intel Xeon)."]}}